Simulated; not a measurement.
{"formula": "Ca4Rh7P6", "space_group": "Im-3m", "property": "electric field gradients and quadrupole couplings", "method": {"name": "r²SCAN", "program": "dft", "known_error": "In our tests on 74 crystals, 83 quadrupole couplings of various elements lay typically 10% from the measured ones, and within 25% four times in five, though small ones can be far off."}, "notes": ["The gradients are for atoms at rest. Vzz is the tensor's principal value of largest size. A coupling is the size of eQVzz/h, for the isotope's tabulated quadrupole moment Q (Stone, IAEA, INDC(NDS)-0833, 2021). A site's number counts its element's sites in the structure's order."], "caution": "Some of these results are doubtful; see the notes after them.", "structure": {"cell": {"a": 8.137}, "sites": [["Ca", "8c", 0.25, 0.25, 0.25], ["Rh", "2a", 0, 0, 0], ["Rh", "12d", 0.25, 0, 0.5], ["P", "12e", 0.3304, 0, 0]], "relaxed_in": "r²SCAN", "starting_structure": "a guess, made by putting other elements into another crystal's structure, and relaxing or resizing it with learned potentials"}, "values": {"sites": {"Ca": {"Vzz_1e21_V_per_m2": 4.64, "asymmetry": 0.0, "Vzz_axis": "along ⟨111⟩", "isotope": "43Ca", "quadrupole_coupling_size_MHz": 4.57, "highest_NQR_line_MHz": 0.98}, "Rh1": {"Vzz_1e21_V_per_m2": 0.0}, "Rh2": {"Vzz_1e21_V_per_m2": 1.62, "asymmetry": 0.0}, "P": {"Vzz_1e21_V_per_m2": 1.9, "asymmetry": 0.0}}}, "ground_state": {"method": "r²SCAN", "program": "dft", "energy_above_hull_meV_per_atom": 104, "magnetic_order": "none"}, "notes_on_the_results": {"notes": ["Among the atoms of Ca, Vzz lies along 4 different directions.", "At Rh2 and P, a coarser mesh of k-points may change the gradient by up to a quarter, or by 0.04 × 10²¹ V/m² where it is small."]}, "run_times": {"this_property": ["r²SCAN single point with electric field gradients (17 atoms, 9×9×9 k-mesh): 10 s on 16 vCPUs (Intel Xeon).", "r²SCAN single point with electric field gradients (17 atoms, 7×7×7 k-mesh): 20 s on 4 vCPUs (Intel Xeon).", "Together these used 4.0 vCPU-minutes."]}}